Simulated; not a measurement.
{"formula": "CrTi(PO4)2", "space_group": "P1", "property": "altermagnetism and spin splitting", "method": {"name": "r²SCAN+U (U = 1 eV on Cr and 1.4 eV on Ti)", "program": "dft", "known_error": "Its classing of a given order agreed with a second analysis for all 137 antiferromagnets in our tests, so it is as sure as the calculated order and structure."}, "notes": ["These values belong to the calculated collinear order, which may well not be the real one, and another order would have others.", "The remaining notes are on the crystal's structure and ground state.", "In our tests on oxides, the gap in r²SCAN with a U missed measured ones by 0.5 eV on average, and was about as often too wide as too narrow.", "r²SCAN+U can choose the wrong magnetic order, or give one to a crystal that really has none."], "caution": "The crystal's structure or ground state is in some doubt; see the notes after the results.", "structure": {"cell": {"a": 8.447, "b": 8.545, "c": 8.586, "alpha": 60.31, "beta": 61.48, "gamma": 59.45}, "sites": [["Cr", "1a", 0, 0, 0], ["Cr", "1a", 0.0794, 0.6383, 0.6393], ["Cr", "1a", 0.5037, 0.4946, 0.5021], ["Ti", "1a", 0.4381, 0.854, 0.8525], ["Ti", "1a", 0.5611, 0.1437, 0.1471], ["Ti", "1a", 0.9253, 0.3593, 0.3576], ["P", "1a", 0.2362, 0.2486, 0.9608], ["P", "1a", 0.2449, 0.5474, 0.2505], ["P", "1a", 0.2574, 0.9469, 0.5382], ["P", "1a", 0.7453, 0.0416, 0.4625], ["P", "1a", 0.756, 0.453, 0.7541], ["P", "1a", 0.7671, 0.7544, 0.0279], ["O", "1a", 0.0703, 0.1052, 0.5073], ["O", "1a", 0.0588, 0.3031, 0.1176], ["O", "1a", 0.0607, 0.5164, 0.3121], ["O", "1a", 0.2334, 0.7429, 0.0866], ["O", "1a", 0.227, 0.0848, 0.9353], ["O", "1a", 0.2578, 0.9223, 0.7277], ["O", "1a", 0.2587, 0.4086, 0.7708], ["O", "1a", 0.2821, 0.7497, 0.5494], ["O", "1a", 0.2768, 0.5485, 0.4125], ["O", "1a", 0.4314, 0.9964, 0.3759], ["O", "1a", 0.4207, 0.1783, 1.0094], ["O", "1a", 0.4209, 0.3847, 0.1812], ["O", "1a", 0.5763, 0.6107, 0.8277], ["O", "1a", 0.5807, 0.828, 0.9812], ["O", "1a", 0.5698, 0.9923, 0.621], ["O", "1a", 0.7236, 0.45, 0.5934], ["O", "1a", 0.7191, 0.2376, 0.4554], ["O", "1a", 0.7448, 0.5934, 0.2172], ["O", "1a", 0.7428, 0.0717, 0.2714], ["O", "1a", 0.7755, 0.9161, 0.0576], ["O", "1a", 0.7689, 0.2562, 0.9166], ["O", "1a", 0.9375, 0.4876, 0.6937], ["O", "1a", 0.9436, 0.703, 0.8688], ["O", "1a", 0.9323, 0.8821, 0.4905]], "relaxed_in": "r²SCAN+U (U = 1 eV on Cr and 1.4 eV on Ti)", "starting_structure": "a calculated one from the Materials Project"}, "values": {"is_altermagnet": false, "largest_spin_moment_within_a_sphere_μB": 3.25}, "ground_state": {"method": "r²SCAN+U", "program": "dft", "energy_above_hull_meV_per_atom": 33, "magnetic_order": "antiferromagnetic", "kind_of_order_is_decided_in_this_method": false}, "notes_on_the_results": {"notes": ["In the calculated order, spins are opposed in all of the Cr3–Ti3 pairs at 2.93 Å and in all of the Cr2–Cr3 pairs at 2.94 Å. An element's sites are numbered as they come in the structure. The real crystal's pattern can be another.", "It isn't an altermagnet, since a translation takes one spin's atoms to the other's, which makes the two spins' bands the same at every k-point. None of the orders that were searched is one.", "The remaining notes are on the crystal's structure and ground state.", "The magnetic order is undecided, since the lowest states are too close to rank with confidence."]}}